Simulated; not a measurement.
{"formula": "Sr3Sn2MoO9", "space_group": "C2/m", "property": "electric field gradients and quadrupole couplings", "method": {"name": "r²SCAN+U (U = 2.7 eV on Mo)", "program": "dft", "known_error": "In our tests on 74 crystals, none a known magnet or with a U, 83 quadrupole couplings lay typically 10% from the measured ones, but small ones can be far off, and in four salts with nearly degenerate d orbitals Fe's Mössbauer splittings were mostly 1.6 to 3 times too large."}, "notes": ["The gradients are for atoms at rest. Vzz is the tensor's principal value of largest size. A coupling is the size of eQVzz/h, for the isotope's tabulated quadrupole moment Q (Stone, IAEA, INDC(NDS)-0833, 2021). A site's number counts its element's sites in the structure's order.", "Spin–orbit coupling is left out, which can move the gradients at and beside Sn. In our tests it moved some heavy elements' by next to nothing, and Bi's in Bi₂Se₃ by over half.", "The gradients are those of the magnetic state, whose order, uneven filling of the orbitals or slight distortion can give a site a gradient or an asymmetry that the structure's symmetry forbids. Where it makes a site's atoms differ, the largest is given. An NQR line leaves out the hyperfine field of that order, which would split it.", "The remaining notes are on the crystal's structure and ground state.", "The gap in r²SCAN+U may be too narrow, but a U on Mo or W can also open a gap in a crystal that is really a metal.", "r²SCAN+U can choose the wrong magnetic order, or give one to a crystal that really has none.", "With a U, an order of the d orbitals can distort a crystal far more than it really does."], "caution": "The crystal's structure or ground state is in some doubt; see the notes after the results.", "structure": {"cell": {"a": 9.942, "b": 5.701, "c": 7.032, "beta": 90.5}, "sites": [["Sr", "2a", 0, 0, 0], ["Sr", "4i", 0.3337, 0, 0.6717], ["Sn", "4i", 0.3367, 0, 0.1692], ["Mo", "2c", 0, 0, 0.5], ["O", "2b", 0, 0.5, 0], ["O", "4e", 0.25, 0.25, 0], ["O", "4i", 0.1865, 0, 0.361], ["O", "8j", 0.0637, 0.2464, 0.6798]], "relaxed_in": "r²SCAN+U (U = 2.7 eV on Mo)", "starting_structure": "a calculated one from the Alexandria database"}, "values": {"sites": {"Sr1": {"Vzz_1e21_V_per_m2": 4.53, "asymmetry": 0.13, "isotope": "87Sr", "quadrupole_coupling_size_MHz": 33.4, "highest_NQR_line_MHz": 5.56}, "Sr2": {"Vzz_1e21_V_per_m2": -4.2, "asymmetry": 0.6, "isotope": "87Sr", "quadrupole_coupling_size_MHz": 30.9, "highest_NQR_line_MHz": 5.01}, "Sn": {"Vzz_1e21_V_per_m2": -3.62, "asymmetry": 0.13}, "Mo": {"Vzz_1e21_V_per_m2": -7.98, "asymmetry": 0.08, "isotope": "95Mo", "quadrupole_coupling_size_MHz": 4.24, "highest_NQR_line_MHz": 1.27}, "O1": {"Vzz_1e21_V_per_m2": 9.26, "asymmetry": 0.04, "Vzz_axis": "towards a neighbouring Sn", "isotope": "17O", "quadrupole_coupling_size_MHz": 5.73, "highest_NQR_line_MHz": 1.72}, "O2": {"Vzz_1e21_V_per_m2": 8.9, "asymmetry": 0.04, "Vzz_axis": "towards a neighbouring Sn", "isotope": "17O", "quadrupole_coupling_size_MHz": 5.51, "highest_NQR_line_MHz": 1.65}, "O3": {"Vzz_1e21_V_per_m2": 8.14, "asymmetry": 0.02, "Vzz_axis": "along its bonds to Mo and Sn", "isotope": "17O", "quadrupole_coupling_size_MHz": 5.04, "highest_NQR_line_MHz": 1.51}, "O4": {"Vzz_1e21_V_per_m2": 6.06, "asymmetry": 0.6, "Vzz_axis": "along its bonds to Mo and Sn", "isotope": "17O", "quadrupole_coupling_size_MHz": 3.75, "highest_NQR_line_MHz": 1.06}}}, "ground_state": {"method": "r²SCAN+U", "program": "dft", "energy_above_hull_meV_per_atom": 42, "magnetic_order": "antiferromagnetic"}, "notes_on_the_results": {"notes": ["By Löwdin's projections, O1's p orbital along the axis of Vzz holds 1.55 electrons, and the two across it 1.79 each on average; O2's p orbital along the axis of Vzz holds 1.55 electrons, and the two across it 1.78 each on average; O3's p orbital along the axis of Vzz holds 1.55 electrons, and the two across it 1.76 each on average. These counts move charge from anions to cations, so they compare only between sites with like neighbours, and to about 0.03 electron. In our tests such counts followed large changes of a gradient, but not always those of about 10%.", "The remaining notes are on the crystal's structure and ground state.", "The crystal's relaxation began in space group P-3m1 with 15 atoms in the primitive cell, and didn't keep that symmetry.", "The electrons with a U may settle in several states, and this is the lowest that a search found in this cell."]}, "run_times": {"this_property": ["r²SCAN+U single point with electric field gradients (30 atoms, 120 k-points, spin-polarised): 38 s on 16 vCPUs (AMD EPYC).", "r²SCAN+U single point (30 atoms, 120 k-points, spin-polarised): 48 s on 16 vCPUs (AMD EPYC).", "Together these used 23 vCPU-minutes."]}}